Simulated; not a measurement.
{"formula": "Pa(PO4)F2", "space_group": "Pmmn", "property": "band gap under pressure", "method": {"name": "r²SCAN+rVV10, from cells of slightly less and more volume with the shape and atoms relaxed, at 0 K", "program": "dft", "known_error": "In our tests of r²SCAN on nine mostly stiff crystals without moments, the gap's dE/d ln V was on average 1.0 eV from the measured one and its dE/dP 7 meV per GPa, though a soft crystal's error per GPa can be many times that."}, "notes": ["Its molecules, chains or layers are only weakly bound to one another, so the modulus, and any slope per GPa, is rough.", "The slopes leave out spin–orbit coupling, which can change them.", "The remaining notes are on the crystal's structure and ground state.", "Few compounds of Pa have been made, so a missing competing phase is likelier than usual.", "Where empty 5f levels set the gap, that in r²SCAN+rVV10 can be far narrower than a hybrid functional's, and we haven't tested it against measurement.", "With spin–orbit coupling a gap in r²SCAN+rVV10 is usually too narrow, so it needn't be nearer the real one than the gap without."], "caution": "Some of these results are doubtful; see the notes after them.", "structure": {"origin_choice": 2, "cell": {"a": 5.679, "b": 6.871, "c": 7.076}, "sites": [["Pa", "2a", 0.25, 0.25, 0.2501], ["P", "2b", 0.25, 0.75, 0.0894], ["O", "4e", 0.25, 0.5673, 0.2123], ["O", "4f", 0.529, 0.25, 0.0366], ["F", "4f", -0.0006, 0.25, 0.4572]], "relaxed_in": "r²SCAN+rVV10", "starting_structure": "a calculated one from the Alexandria database"}, "values": {"gap_slope_with_pressure_meV_per_GPa": 26.9, "gap_slope_with_log_volume_eV": -0.7, "least_direct_gap_slope_with_log_volume_eV": -0.83, "hydrostatic_bulk_modulus_GPa": 26.1}, "ground_state": {"method": "r²SCAN+rVV10", "program": "dft", "energy_above_hull_meV_per_atom": 0, "band_gap_eV": 3.58, "band_gap_with_spin_orbit_eV": 3.48, "magnetic_order": "none"}, "notes_on_the_results": {"notes": ["With 2% less and more volume (steps of 0.02 in ln V), and the shape and atoms relaxed, the pressure changes by +0.61 and −0.44 GPa, which is a bulk modulus of 26.1 GPa. Each 1% of volume changes a by 0.16%, b by 0.08% and c by 0.76%.", "The r²SCAN+rVV10 gap changes by +14 meV when squeezed and by −15 meV when stretched, so dE/d ln V is −0.70 eV and dE/dP is 26.9 meV per GPa.", "The least direct gap changes by +18 meV when squeezed and by −15 meV when stretched, so its dE/d ln V is −0.83 eV and its dE/dP is 31.7 meV per GPa.", "A small strain leads to a lower energy, so the structure may be unstable, and these results are for it with its symmetry kept.", "A slope of under 1 eV in the volume is within the method's error, so even its sign is unsure."]}, "run_times": {"this_property": ["r²SCAN+rVV10 relaxation in a fixed cell, 6 runs (16 atoms, 160 k-points): from 18 s (5 steps) to 40 s (6 steps) on 16 vCPUs (Intel Xeon), summing to 2.3 min.", "r²SCAN+rVV10 single point with band energies, 3 runs (16 atoms, 36 k-points): from 7 s to 11 s (both of those: bands at 48 k-points) on 16 vCPUs (Intel Xeon), summing to 28 s.", "Together these used 44 vCPU-minutes."]}}